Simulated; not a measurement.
{"formula": "SrRu2Al9", "space_group": "P6/mmm", "property": "relaxed structure and formation energy", "method": {"name": "r²SCAN", "program": "dft", "known_error": "On alloys and other crystals with few anions or none in our tests, it missed measured formation enthalpies by 0.05 eV per atom and volumes by 1.5% on average. Its competing phases and elements may have used any of our builds. Put on one zero, their energies agreed within 0.13 meV per atom in nine of ten, but about one magnetic run in fifty ended in another state."}, "notes": ["A learned potential took the relaxation's first steps, and DFT finished it. No distortion of lower symmetry was looked for, except any that an order of spins or orbitals brings, so the crystal may be unstable against one.", "The hull is built from a list of measured and predicted phases of these elements, in the same method. Most of those were relaxed by a learned potential and then loosely by DFT, which in a few left the potential's cell as it was.", "In our tests the cohesive energies of 22 transition metals missed by 0.4 eV per atom on average, and a compound carries its elements' errors in proportion.", "The states at the Fermi level are averaged over about 0.1 eV.", "A label such as Al1 counts that element's sites, in the structure's order.", "The formation energy is relative to fcc Sr (ferromagnetic in r²SCAN, unlike the real metal; the moments lower that metal by about 8 meV per Sr atom), hcp Ru and fcc Al.", "Our list of phases has no other structure of this formula, so none was compared."], "structure": {"cell": {"a": 8.172, "c": 3.921}, "sites": [["Sr", "1a", 0, 0, 0], ["Ru", "2c", "1/3", "2/3", 0], ["Al", "3f", 0.5, 0, 0], ["Al", "6m", 0.2119, 0.4238, 0.5]], "relaxed_in": "r²SCAN", "before_relaxation": {"source": "a calculated one from the Alexandria database", "space_group": "P6/mmm", "cell": {"a": 8.258, "c": 3.868}, "sites": [["Sr", "1a", 0, 0, 0], ["Ru", "2c", "1/3", "2/3", 0], ["Al", "3f", 0.5, 0, 0], ["Al", "6m", 0.2096, 0.4192, 0.5]]}}, "values": {"formation_energy_eV_per_atom": -0.451, "energy_above_hull_meV_per_atom": 50, "cohesive_energy_eV_per_atom": 4.34, "band_gap_eV": 0.0, "states_at_fermi_level_per_eV_per_atom": 0.35, "unenhanced_sommerfeld_coefficient_mJ_per_K2_per_mol_of_atoms": 0.83, "density_g_per_cm3": 3.9, "volume_Å3_per_atom": 18.9, "magnetic_order": "none", "dimensions_of_bonding": 3, "is_polar": false, "nearest_neighbours_Å": {"Ru–Al": 2.36, "Sr–Al": 3.58}, "neighbours": {"Sr": "12 Al at 3.58 Å and 2 Sr at 3.92 Å", "Ru": "9 Al (3 at 2.36 and 6 at 2.61 Å) [tricapped trigonal prism]", "Al1": "2 Ru at 2.36 Å (180° apart) and 8 Al at 2.88 Å", "Al2": "2 Ru at 2.61 Å (98° apart), 8 Al (4 at 2.88, 2 at 2.98 and 2 at 3.00 Å) and 2 Sr at 3.58 Å"}, "shortest_distances_of_other_pairs_Å": {"Ru–Ru": 3.92}, "lowest_mixture_of_other_formulas": [{"formula": "SrAl4", "space_group": "I4/mmm", "share_of_atoms": 0.417, "formation_energy_eV_per_atom": -0.26, "structure_is_from": "the Materials Project"}, {"formula": "RuAl2", "space_group": "Fddd", "share_of_atoms": 0.3, "formation_energy_eV_per_atom": -0.769, "structure_is_from": "the Materials Project"}, {"formula": "Ru4Al13", "space_group": "C2/m", "share_of_atoms": 0.283, "formation_energy_eV_per_atom": -0.57}], "energy_above_that_mixture_meV_per_atom": 50}, "notes_on_the_results": {"notes": ["No lower state came from starting with parallel or opposed spins."]}, "run_times": {"relaxation_and_ground_state": ["The learned potential PET-MAD, first guess at the structure, which DFT may not use (12 atoms): 15 s on 4 vCPUs (AMD EPYC).", "r²SCAN single point, 8 runs (12 atoms): from 7 s (225 k-points, light settings) to 17 s (225 k-points, spin-polarised, light settings) on 4 vCPUs (AMD EPYC), summing to 87 s.", "r²SCAN single point, 3 runs (24 atoms, spin-polarised, light settings): from 6 s (5×5×5 k-mesh) to 18 s (162 k-points) on 16 vCPUs (AMD EPYC), summing to 34 s.", "r²SCAN relaxation (12 atoms, 250 k-points, 5 steps): 10 s on 16 vCPUs (AMD EPYC).", "r²SCAN single point with band energies (12 atoms, 250 k-points, bands at 108 k-points): 6 s on 16 vCPUs (AMD EPYC).", "Together these used 20 vCPU-minutes."]}}